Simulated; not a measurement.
{"formula": "AgMgPdF6", "space_group": "C2/c", "property": "magnetic ground state among collinear orders", "method": {"name": "r²SCAN", "program": "dft", "known_error": "On insulators without a U in our tests, it told rightly whether a magnet has a net moment or is an antiferromagnet in 124 of 135, missed measured ordered moments by 0.4 μB on average, and gave an order to 9 of 22 that really have none. Its competing phases and elements may have used any of our builds. Put on one zero, their energies agreed within 0.13 meV per atom in nine of ten, but about one magnetic run in fifty ended in another state."}, "notes": ["The moments are spins alone, and a site's is that within a sphere whose radius is about 0.4 of its atom's shortest bond.", "A label such as F2 counts that element's sites, in the structure's order."], "caution": "Some of these results are doubtful; see the notes after them.", "structure": {"cell": {"a": 5.424, "b": 9.112, "c": 10.096, "beta": 90.45}, "sites": [["Ag", "4a", 0, 0, 0], ["Mg", "4e", 0, 0.3252, 0.25], ["Pd", "4e", 0, 0.6611, 0.25], ["F", "8f", 0.1401, 0.4962, 0.1466], ["F", "8f", 0.1574, 0.1801, 0.1366], ["F", "8f", 0.1765, 0.1842, 0.6479]], "relaxed_in": "r²SCAN", "starting_structure": "a calculated one from the Alexandria database"}, "values": {"magnetic_order": "ferromagnetic", "kind_of_order_is_decided_in_this_method": null, "net_moment_μB_per_formula_unit": 1.0, "magnetisation_T": 0.093, "site_moments_μB": {"Pd": 0.66, "F2": 0.1}, "list_of_orders_from_another_structure_or_filling": [{"order": "parallel spins (0.9 μB on Pd)", "energy_meV_per_magnetic_atom": 0}, {"order": "spins opposed in 2/3 of the Pd–Pd pairs at 5.34 Å and 2/3 at 5.80 Å (0.9 μB on Pd)", "energy_meV_per_magnetic_atom": 47}, {"order": "spins opposed in 2/3 of the Pd–Pd pairs at 5.34 Å and 1/3 at 5.80 Å (0.9 μB on Pd)", "energy_meV_per_magnetic_atom": 73}, {"order": "spins opposed in none of the Pd–Pd pairs at 5.34 Å and all at 5.80 Å (0.9 μB on Pd)", "energy_meV_per_magnetic_atom": 76}]}, "ground_state": {"method": "r²SCAN", "program": "dft", "energy_above_hull_meV_per_atom": 66}, "notes_on_the_results": {"notes": ["By their coarse meshes of k-points, the list's energies can be several meV off.", "The runs in the list of orders may have had another structure, spin state or filling of the orbitals than the ground state, so their energies needn't measure the coupling of its spins.", "The crystal's relaxation began in space group P-31c with 18 atoms in the primitive cell, and didn't keep that symmetry.", "This is the lowest state found from 12 collinear starts and from another calculation's result. The list's distances and energies, per Pd, are from rougher runs with fewer k-points, on the structure to which parallel spins first relaxed. The list leaves out the state without moments, which lies at +372.", "Parallel spins end 78 meV per Pd lower from a later start than from an earlier one, which may come from another structure, other moments or another filling of the orbitals.", "Without a U, the gap in r²SCAN of a compound with moments on an open d shell can be several times too narrow.", "The search for the ground state also went on from the structure and moments of another calculation of this crystal, which had ended lower than its usual starts, and whose times aren't counted here.", "An antiferromagnet with a longer period may be lower."]}}